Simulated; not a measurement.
{"formula": "RbPaOS2", "space_group": "P2_1/m", "property": "orbital make-up of the electronic states", "method": {"name": "r²SCAN+rVV10, with Löwdin's projections of the states", "program": "our DFT code", "known_error": "In our tests on 61 crystals, our DFT code and VASP agreed within 0.05 eV on a centre and 1 point on a share nine times in ten, but another choice of orbitals often changes a share by 10 to 60% of itself, and typically moves a centre by 0.1 eV, or by 0.3 for an early metal's d and 0.7 for a metal's p."}, "notes": ["Our DFT code projects the states on free atoms' orbitals, made orthogonal by Löwdin's method, and our own script averages over energy, so counts and shares are approximate.", "A shell's centre is the mean energy of the middle 80% of its filled states, over all its element's atoms, and its marks are the means around their 10% and 90% points. Its count includes its share of the bonds, so a formally empty shell has one too.", "What a shell has below the lowest energy that is counted, as in the 2s bands of N, O and F, is left out, so its count can be short.", "Energies are from the valence-band top, and states are counted down to −12 eV, or −17 for Rb 4p. A shell may have gaps between its marks, so its centre is a mean and needn't be a level. Weight in a distant band can pull a mark far out, and the centre too.", "In reality the 5f states of Pa are much changed by spin–orbit coupling and by correlation, which are left out, so their figures are only a rough guide.", "The shares of the highest filled and the lowest empty state are means over any states that are degenerate with them. Those within 0.3 eV can differ, since a flatter band nearby can outweigh that state.", "The rest of the states lies in shells that aren't named, such as most elements' outer s, or in no orbital, as between the atoms. Most metals' empty p shells aren't projected on, so their neighbours' counts and shares take in part of that weight.", "The d shell of Pa is wide enough to take in part of the neighbours' states, so its weight in the filled states can be too high.", "These states are calculated without spin–orbit coupling, which would split Rb 4p.", "The remaining notes are on the crystal's structure and ground state.", "Few compounds of Pa have been made, so a missing competing phase is likelier than usual.", "The gap in r²SCAN+rVV10 is typically 20 to 30% too narrow, by our tests.", "With spin–orbit coupling a gap in r²SCAN+rVV10 is usually too narrow, so it needn't be nearer the real one than the gap without."], "values": {"filled_shells": {"Rb 4p": {"electrons_per_atom": 6.0, "centre_eV": -9.2, "lower_mark_eV": -9.3, "upper_mark_eV": -9.1}, "Pa 6d": {"electrons_per_atom": 2.3, "centre_eV": -3.16, "lower_mark_eV": -10.5, "upper_mark_eV": -0.9}, "Pa 5f": {"electrons_per_atom": 1.6, "centre_eV": -1.39, "lower_mark_eV": -3.3, "upper_mark_eV": -0.4}, "O 2p": {"electrons_per_atom": 4.5, "centre_eV": -2.58, "lower_mark_eV": -3.2, "upper_mark_eV": -1.1}, "S 3p": {"electrons_per_atom": 4.6, "centre_eV": -1.19, "lower_mark_eV": -2.6, "upper_mark_eV": -0.3}}, "shares_within_0.3_eV_of_the_valence_band_top_percent": {"S 3p": 77, "O 2p": 10, "Pa 5f": 7, "Pa 6d": 2, "the rest": 4}, "shares_within_0.3_eV_of_the_conduction_band_bottom_percent": {"Pa 5f": 88, "Pa 6d": 7, "S 3p": 2, "the rest": 2}, "shares_of_the_highest_filled_state_percent": {"S 3p": 76, "O 2p": 12, "Pa 5f": 7, "Pa 6d": 2, "the rest": 4}, "shares_of_the_lowest_empty_state_percent": {"Pa 5f": 84, "Pa 6d": 10, "S 3p": 3, "the rest": 3}}, "structure": {"cell": {"a": 7.701, "b": 4.134, "c": 8.853, "beta": 105.75}, "sites": [["Rb", "2e", 0.1973, 0.25, 0.3101], ["Pa", "2e", 0.3085, 0.25, 0.8208], ["O", "2e", 0.0572, 0.25, 0.7656], ["S", "2e", 0.6592, 0.25, 0.3639], ["S", "2e", 0.6762, 0.25, 0.9615]], "relaxed_in": "r²SCAN+rVV10", "starting_structure": "a calculated one from the Alexandria database"}, "ground_state": {"method": "r²SCAN+rVV10", "program": "our DFT code", "energy_above_hull_meV_per_atom": 56, "magnetic_order": "none"}, "notes_on_the_results": {"notes": ["The highest energy at which Rb 4p holds most of the states is −9.01 eV, and the next band begins 5.60 eV above that."]}, "run_times": {"this_property": ["Our DFT code, r²SCAN+rVV10 single point with density of states (10 atoms, 72 k-points, 784-point k-mesh for the density of states): 36 s on 16 vCPUs (Intel Xeon)."]}}